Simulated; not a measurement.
{"formula": "BaVF4", "space_group": "Cmcm", "property": "refractive index and optical absorption", "method": {"name": "r²SCAN+U by independent particles, moved to HSE06's gap, without excitons, local fields, phonons or spin–orbit coupling", "program": "dft", "known_error": "We have no test on magnets, and in our tests on 54 other crystals with direct gaps over 1.2 eV, it missed the refractive index measured below the gap by 3% on average."}, "notes": ["In a magnet one shift for all transitions is crude, and those within an ion's own shell, which colour many such crystals, are missing.", "The onsets share the error of HSE06's gap. In our tests on 44 magnetic insulators of 3d metals, HSE06 missed the measured gap, mostly an edge of absorption, by 0.7 eV on average, and was usually too wide.", "The remaining notes are on the crystal's structure and ground state.", "In our tests on five chlorides and bromides, the gap in r²SCAN with a U was up to 1.5 eV too narrow. We have tested no fluoride, whose gap may be several eV too narrow.", "r²SCAN+U can choose the wrong magnetic order, or give one to a crystal that really has none."], "values": {"refractive_index_at_long_wavelengths": 1.57, "electronic_permittivity": 2.47, "refractive_index_at_589_nm": 1.58, "refractive_index_at_589_nm_by_polarisation": {"along a": 1.59, "along b": 1.57, "along c": 1.6}, "birefringence_at_long_wavelengths": 0.023, "birefringence_at_589_nm": 0.024, "abbe_number": 59, "onset_of_direct_absorption_at_1_per_μm_eV": 4.59, "onset_above_band_gap_eV": 1.04, "onset_of_direct_absorption_at_10_per_μm_eV": 9.14, "direct_absorption_at_589_nm_per_μm": 0, "efficiency_of_an_ideal_solar_cell_0.5_μm_thick_by_direct_absorption_percent": 0.0}, "structure": {"cell": {"a": 4.235, "b": 14.64, "c": 5.887}, "sites": [["Ba", "4c", 0, 0.3518, 0.25], ["V", "4c", 0, 0.0956, 0.25], ["F", "4a", 0, 0, 0], ["F", "4c", 0, 0.5924, 0.25], ["F", "8f", 0, 0.1912, 0.5033]], "relaxed_in": "r²SCAN+U (U = 1 eV on V)", "starting_structure": "a calculated one from the Alexandria database"}, "ground_state": {"method": "r²SCAN+U", "program": "dft", "energy_above_hull_meV_per_atom": 21, "magnetic_order": "antiferromagnetic"}, "notes_on_the_results": {"notes": ["Every transition is moved up by 0.87 eV, which makes the least direct gap 3.61 eV, as in HSE06. The band gap in HSE06 is 3.55 eV, and without phonons nothing is absorbed between the two.", "The transition across r²SCAN+U's least direct gap is forbidden or nearly so: its Kane energy 2|p|²/m is under 0.01 eV. No transition at that point up to 3.0 eV higher has a mean Kane energy of 1 eV.", "Direct absorption that is under 1 per μm, but can still matter in a thick piece, begins at the least direct gap of 3.61 eV.", "The polarisations' onsets lie close together: their spread, from where one reaches 1 per μm to where all do, is 0.08 eV.", "Up to 11 eV, the mean ε₂, smoothed, has a peak of 0.46 at 5.7 eV.", "The remaining notes are on the crystal's structure and ground state.", "The crystal lies 21 meV per atom above another structure of this formula, one built by analogy in space group Cmc2_1."]}, "run_times": {"this_property": ["HSE06 single point with band energies (24 atoms, 24 k-points, bands at 4 k-points, spin-polarised): 51 s on 16 vCPUs (AMD EPYC).", "r²SCAN+U single point with independent-particle optics, 2 runs (24 atoms, 120 k-points, spin-polarised): 32 s (1 k-point for the optics, 79 empty bands) and 37 min (116 empty bands) on 16 vCPUs (AMD EPYC).", "Together these used 10 vCPU-hours."]}}